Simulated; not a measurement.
{"material": "amorphous Hf₇₀Al₂₃Ta₇ oxide", "nominal_atomic_percent": {"Al": 7.88, "Hf": 23.97, "O": 65.75, "Ta": 2.4}, "how_its_cells_were_made": "The learned potential PET-MAD-S 1.6 cooled 6 melts of about 98 atoms (starting temperature 4200 to 4400 K) at 93 to 97 K/ps, with its pressure corrected to DFT's, to 45% of their starting temperature, and then to 300 K in a few ps. VASP, in r²SCAN+rVV10 without spin, then relaxed each glass's atoms and volume at 0 K. Springs kept the hot anions from pairing. So fast a quench leaves more disorder than a real glass has, and the composition may really crystallise or unmix.", "cell": "Number 5 of 6. One cell's values scatter about the glass's.", "atoms_in_the_cell": {"Al": 7, "Hf": 23, "O": 64, "Ta": 3}, "structure": {"method": "A learned potential's quench, last relaxed in r²SCAN+rVV10 by our DFT code.", "cubic_cell_side_angstrom": 10.673, "positions_angstrom": {"Al": [[0.78, 0.19, 10.52], [0.9, 5.23, 2.62], [4.28, 2.28, 4.34], [1.63, 3.04, 9.77], [2.47, 9.37, 6.58], [2.38, 3.77, 6.79], [1.57, 8.27, 1.63]], "Hf": [[4.13, 9.94, 3.75], [6.95, 2.58, 7.01], [9.67, 3.66, 5.87], [6.92, 5.69, 8.84], [9.25, 7.41, 6.12], [6.97, 8.27, 4.08], [5.96, 7.48, 1.25], [0.08, 9.22, 3.89], [5.83, 4.11, 1.42], [10.57, 8.52, 8.92], [2.94, 2.56, 1.73], [5.83, 8.6, 7.09], [4.72, 3.31, 9.18], [1.59, 1.12, 5.04], [7.19, 1.72, 4.1], [8.6, 2.91, 9.91], [10.12, 2.0, 2.35], [8.34, 10.06, 1.1], [8.99, 6.77, 0.7], [3.27, 8.82, 9.41], [10.18, 5.33, 8.56], [8.19, 4.92, 3.45], [9.64, 0.44, 7.17]], "O": [[7.34, 5.55, 1.6], [4.01, 9.28, 7.6], [7.29, 7.73, 6.03], [6.43, 9.51, 0.47], [9.16, 3.04, 1.08], [3.19, 10.61, 5.47], [10.67, 0.09, 8.96], [0.81, 10.1, 5.89], [7.55, 1.03, 0.0], [7.85, 8.19, 2.06], [2.63, 6.8, 9.35], [0.37, 0.59, 3.57], [7.64, 3.56, 5.31], [8.41, 1.55, 8.29], [1.57, 9.24, 0.06], [9.57, 3.12, 3.91], [0.02, 3.45, 9.39], [8.14, 1.04, 5.82], [3.08, 5.33, 6.62], [6.98, 3.32, 2.84], [4.82, 5.19, 9.95], [1.69, 9.07, 8.16], [9.86, 5.63, 2.31], [0.36, 6.9, 7.37], [9.41, 9.1, 7.37], [5.9, 4.15, 7.75], [10.61, 6.73, 10.0], [10.18, 0.43, 0.98], [2.84, 2.72, 5.46], [8.88, 8.95, 4.52], [1.15, 3.41, 2.32], [1.82, 1.6, 0.11], [1.85, 6.46, 1.57], [9.22, 8.79, 10.46], [6.91, 6.35, 3.92], [8.35, 0.67, 2.79], [5.47, 9.26, 5.16], [4.59, 2.61, 0.46], [2.78, 3.06, 8.39], [2.96, 1.25, 3.3], [4.72, 5.81, 1.67], [2.31, 9.13, 2.98], [8.66, 3.91, 7.68], [0.15, 1.93, 6.3], [2.78, 7.87, 5.69], [8.59, 6.48, 7.89], [6.74, 9.81, 8.36], [5.62, 7.0, 8.14], [10.55, 8.37, 2.1], [5.41, 0.86, 3.49], [4.11, 7.85, 0.38], [0.3, 7.59, 4.96], [5.33, 8.62, 2.79], [5.59, 2.19, 5.54], [6.73, 3.67, 10.18], [8.76, 5.08, 10.02], [4.23, 10.5, 10.04], [9.33, 5.54, 5.19], [7.14, 7.05, 10.33], [4.29, 3.45, 2.92], [0.69, 4.46, 6.84], [1.55, 5.43, 4.23], [5.67, 1.67, 8.49], [2.49, 4.17, 0.17]], "Ta": [[1.71, 6.38, 5.84], [6.06, 0.14, 9.75], [3.29, 5.99, 0.19]]}}, "density": {"method": "The volume that VASP's r²SCAN+rVV10 gave after the learned potential's quench.", "known_error": "It was 4% from the measured density (root mean square) in 45 oxide glasses and dense films.", "g_per_cm3": 8.0}, "thermal_conductivity": {"method": "Calculated by the harmonic theory of Allen and Feldman, in r²SCAN+rVV10 without spin, by our plane-wave PAW DFT code. That relaxed the cell's atoms again at its volume, to 0.003 eV/Å, and found its force constants by perturbation theory, at 500 eV and Γ. They were interpolated to 4×4×4 wavevectors, with the long-ranged forces of the Born charges. A mode's diffusivity sums its couplings to the others by the heat flux, and we gave that sum's delta function a Gaussian's standard deviation of 1.2 meV, which is four spacings of the lower half of the modes. The modes have Bose–Einstein statistics, and the structure is frozen at every temperature. Anharmonicity, the long free paths of sound waves, any electrons' heat and a film's interfaces are left out.", "known_error": "It usually reads low, and it failed its check on films. For about 55 bulk oxide glasses at room temperature, it gave a median 0.8 of the measured value, and 0.65 to 1.1 for eight in ten. About a quarter of those were measured as diffusivities, which we multiplied by our own heat capacities. For 19 oxide and nitride films the median was 0.8 too, but that range was 0.5 to 1.6, and it predicted the changes between one laboratory's films no better than assuming none. In–Zn and In–Ga–Zn oxides read 0.45 to 0.75, and no oxide of Hf or Zr could be checked. Other temperatures are nearly unchecked, and the cold values can be much lower still, as Si₃N₄'s was at 100 K.", "at_300_k_w_per_m_k": 0.781, "along_x_y_and_z_at_300_k_w_per_m_k": [0.73, 0.805, 0.809], "by_temperature_w_per_m_k": {"100 K": 0.364, "150 K": 0.513, "200 K": 0.63, "250 K": 0.717, "300 K": 0.781, "400 K": 0.864, "500 K": 0.911, "600 K": 0.939}}, "dielectric_response": {"method": "Perturbation theory in r²SCAN+rVV10 by our DFT code, on a shifted 2×2×2 mesh, with the ions' part from the harmonic modes at Γ. One soft mode can dominate that part in a cell.", "known_error": "These weren't themselves checked against measurements. In 356 oxide cells both constants were a median 2% above those of a method in VASP, whose static constant erred by about 25% against measured oxides. That one was 1.6 to 1.8 times too high for five of nine films with much La or Zr, and only 0.4 to 0.6 of the four highest measured constants, those of Nb₂O₅, SrTa₂O₆, LaLuO₃ and a bismuth borate.", "electronic_dielectric_constant": 3.98, "static_dielectric_constant": 16.0, "mean_born_charges_e": {"Al": 3.01, "Hf": 4.91, "O": -2.35, "Ta": 5.48}}, "run_times": ["r²SCAN+rVV10 relaxation, perturbation theory with a field and Allen–Feldman sums in our DFT code (97 atoms): 793 s on 16 vCPUs (AMD EPYC)."]}